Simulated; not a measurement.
{"formula": "ScAl3N4", "space_group": "Cm", "property": "point defect", "of": {"defect": "interstitial H"}, "method": {"name": "r²SCAN supercell at one k-point, searched from several starting structures in PBEsol, corrected for its size, and set against HSE06's band edges", "program": "VASP 6.6.1, with our DFT code for the band edges and the permittivity, and pydefect 0.10.1 for the correction", "known_error": "Hydrogen's levels were 0.07 eV from measured ones on average in eight semiconductors, though in wide gaps it came out deep where a shallow state is also seen; formation energies were 0.5 eV off for Schottky and Frenkel pairs, nearly all in halides, and a like calculation of neutral oxygen vacancies was 0.8 eV off."}, "notes": ["Charges from +1 to −1 were calculated, in a supercell of 72 atoms whose images lie 9.6 Å apart. There, at one mean-value k-point, away from Γ, VASP relaxed twelve defect structures with PBEsol, and then, with r²SCAN, the best at each charge that the defect held. A relaxation stops, often at its first step in the second functional, once it is predicted to gain under 4 meV more in the first or 8 meV in the second, and that gain is counted. One that runs out of steps may have up to 50 meV left. The size correction (after Kumagai and Oba) uses a static permittivity of 9.0 to 10.9 by axis.", "Only its likeliest places were calculated, so a lower one may have been missed. Only the nearest neighbours are listed, so longer bonds may be left out. HSE06 often makes so wide a gap too narrow, by a few tenths of an eV or, in the widest, by over 2 eV, so levels may lie further from one edge or both than is given, and one just inside the true gap may be missed. The edges' error also passes into the formation energies of charged states, and of those with a shallow or localised carrier.", "The remaining notes are on the crystal's structure and ground state.", "The gap in r²SCAN is typically 20 to 30% too narrow, by our tests."], "values": {"host_band_gap_eV": 5.03, "stable_charges": [1, -1], "transition_levels": [{"charges": "+1/-1", "above_valence_band_eV": 3.05, "below_conduction_band_eV": 1.97}], "formation_energy_with_fermi_level_at_valence_band_top_eV": {"+1": -1.07, "-1": 5.03}, "formation_energy_with_fermi_level_in_mid_gap_eV": 1.44, "growth_for_these_energies": {"favours_the_defect": "most", "chemical_potentials_from_elements_at_0_K_eV": {"H": -0.71}, "in_equilibrium_with": ["H₂ gas at 1000 K and 1 bar"]}}, "structure": {"cell": {"a": 11.564, "b": 3.205, "c": 5.596, "beta": 118.94}, "sites": [["Sc", "2a", 0, 0, 0], ["Al", "2a", 0.2402, 0, 0.8994], ["Al", "2a", 0.4946, 0, 0.4882], ["Al", "2a", 0.7479, 0, 0.4151], ["N", "2a", 0.052, 0, 0.6956], ["N", "2a", 0.3007, 0, 0.2941], ["N", "2a", 0.5628, 0, 0.2479], ["N", "2a", 0.7946, 0, 0.7943]], "relaxed_in": "r²SCAN", "starting_structure": "an ordered model of a disordered alloy, made by putting other elements into a structure from the Materials Project or the Crystallography Open Database and relaxing it with the learned potential PET-OMat"}, "ground_state": {"method": "r²SCAN", "program": "our DFT code", "energy_above_hull_meV_per_atom": 157, "magnetic_order": "none"}, "notes_on_the_results": {"notes": ["Aligned by the mean electrostatic potential, HSE06's valence-band top lies 0.70 eV below r²SCAN's, and its conduction-band bottom 0.05 eV above r²SCAN's, whose gap is 4.28 eV with the supercell's settings. Unless it is said below, a deep level stays put while those edges move, so its depth changes by that edge's shift.", "The level (+1/−1) takes more than one electron at once (negative U), and there the charge 0 lies 1.14 eV higher.", "At a charge of +1, it has 1 N at 1.06 Å. At a charge of −1, it has 1 Al at 1.82 Å and 2 Sc at 1.91 Å.", "With the Fermi level at the valence-band top, the formation energy is 3.12 eV at a charge of 0. By these runs that charge is never stable.", "H₂ is taken as no richer than at 1000 K and 1 bar, and all else is at 0 K. With the Fermi level less than 1.07 eV above the valence-band top its energy is below zero, so it would form until it had pushed the Fermi level back."]}, "run_times": {"this_property": ["Our DFT code, r²SCAN single point (8 atoms, 96 k-points): 5 s on 4 vCPUs (AMD EPYC).", "Our DFT code, HSE06 single point with band energies (8 atoms, 72 k-points, bands at 6 k-points): 33 s on 16 vCPUs (AMD EPYC).", "Our DFT code, r²SCAN single point with band energies (8 atoms, 225 k-points, bands at 4 k-points): 9 s on 4 vCPUs (AMD EPYC).", "Our DFT code, r²SCAN DFPT Γ-point phonons, permittivity and Born charges with their ground state (8 atoms, 96 k-points, further k-points of its own for the field's response): 12 s on 16 vCPUs (AMD EPYC).", "pydefect, finite-size charge corrections, 12 runs: 2 s each on 4 vCPUs (Intel Xeon), summing to 24 s.", "Its runs, timed or not, include those on the perfect crystal, and any on an element, but not those behind its hull of competing phases."]}}